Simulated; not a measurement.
{"property": "charge levels of a point defect", "host": "zinc-blende CdTe", "formula": "CdTe", "space_group": "F-43m", "defect": "In on a site of Cd", "symbol": "In_Cd", "method": "The defects' values and the gaps are calculated by DFT, and not measured. The main ones are the hybrid HSE06's, with r²SCAN's beside them where those were obtained. The program is the DFT code, a plane-wave PAW code, at 420 eV, with one mean-value k-point in each supercell. In every functional the cell is held at r²SCAN's lattice, and the host's sites and the distances between them are r²SCAN's. At each charge r²SCAN relaxed many starts in the small cell (sites, bonds made or broken, spins and random moves), and the best of those in the main cell. HSE06 then relaxed the best few at the charges that might be stable, with further starts where a carrier might settle on one atom. Charged cells have Kumagai and Oba's correction (Phys. Rev. B 89, 195205), by our own code, with the static permittivity. Band edges are the perfect crystal's in the same functional, a hybrid's from a coarse mesh plus r²SCAN's change to a fine one, and they aren't shifted to the measured gap. As a check of the size, r²SCAN's lowest structures were relaxed again in the large cell. There is no spin–orbit coupling, dispersion term or vibrational energy. Each run's spin is collinear and fixed. Open shells with no net spin were tried only on dangling bonds in a covalent crystal, or where some moments had turned over by themselves. Holes on separate anions were mostly tried only with parallel spins, so their net spin is undecided.", "known_error": "Against 60 measured levels of pairs, most of them in Si and none a deep one in an oxide, this method's HSE06 missed by 0.09 eV on average and by at most 0.42, so close levels or spins may be in the wrong order, and 14 of the 60 came out metastable or at or beyond a band's edge. Against 18 measured binding energies HSE06 missed by 0.21 eV on average and by at most 0.74, nearly always binding too strongly. Other functionals' values weren't checked against measurements. Levels in wide-gap oxides and nitrides are probably less sure, since they move with the share of exact exchange. The large cell moved about 95% of r²SCAN's levels and bindings by 0.09 eV or less, though it tends to move a layered host's further. Searching 61 defects again, with three times the random moves, found a lower state in HSE06 for 5 of them, by 0.2 to 0.5 eV, and at 7 of 183 stable charges.", "definitions": "Each charge has the lowest sites, shape and spin that were found for it, so a level may join states on unlike sites. Levels are thermodynamic. Stable charges, structures and unlabelled values are HSE06's. A level at or just beyond an edge is of a localised state, and may lie inside the real gap, above all where HSE06's is too narrow. Another functional's values are for the same charges, from its own valence band, and may lie outside its own gap. They're left out where no such state was obtained in it, or its lowest isn't counted. A state isn't counted if a carrier has over 30% of its weight spread on the far half of the atoms, so shallow, hydrogen-like levels are missing, and such a donor or acceptor shows as charged across the gap. Nor is one in which the host breaks down at an extreme charge, by joining its anions with more holes than the parts bring or by further atoms leaving their sites, though most that have a milder charge's shape do count, as do most pairs with v_O at +2. Such states weren't searched in full. A state's energy is its cell's less the perfect cell's, with its electrons exchanged at the valence band's top and no reservoir for its atoms. Its nearest atoms are in Å from its middle. An atom's moment is the spin in its share of the cell, which can be a neighbour's dangling bond's. A small v is a vacancy.", "notes_with_values_in_HSE06_unless_they_name_another_method": [], "band_gap_eV": {"HSE06": 1.51, "r2SCAN": 1.17}, "stable_charges_in_HSE06": [1], "charge_transition_levels": [], "states": [{"method": "HSE06", "charge": 1, "stable_for_fermi_levels_eV": [0.0, 1.51], "net_spin_μB": 0, "structure": "One In lies on a 4-fold site of Cd, with 4 Te at 2.82 Å.", "energy_eV": {"HSE06": 2655.779}, "of_which_Kumagai_Oba_correction_eV": 0.093, "nearest_atoms": ["In 0.00 0.00 0.00", "Te -1.63 1.63 -1.63", "Te -1.63 -1.63 1.63", "Te 1.63 1.63 1.63", "Te 1.63 -1.63 -1.63"]}], "search": {"charges_tried": [-1, 0, 1, 2, 3], "r2SCAN_relaxations_in_the_small_cell": 196, "r2SCAN_relaxations_in_the_main_cell": 10, "HSE06_relaxations": 2}, "host_crystal": {"lattice": "relaxed in r²SCAN", "primitive_cell_Å": ["3.2787 -3.2787 0.0000", "-3.2787 0.0000 -3.2787", "3.2787 3.2787 0.0000"], "atoms_Å": ["Cd 0.0000 0.0000 0.0000", "Te 1.6394 -1.6394 -1.6393"], "static_permittivity_in_r2SCAN_xx_yy_zz": [10.7, 10.7, 10.7], "supercells": {"small": {"atoms": 64, "nearest_image_Å": 13.1}, "main": {"atoms": 216, "nearest_image_Å": 19.7, "matrix": [[-3, -6, -3], [-3, 0, 3], [-3, 0, -3]], "k_point": [0.23, -0.23, -0.25]}, "large": {"atoms": 304, "nearest_image_Å": 24.1}}}, "run_times": ["search of many r²SCAN relaxations, four at a time, in the small cell, 5 runs (64 atoms): 992 to 4,069 s each on 16 vCPUs (AMD EPYC).", "r²SCAN relaxation, in the main cell, 11 runs: 7 to 40 s each on one H100.", "HSE06 band edges, in the primitive cell (2 atoms): 16 s on 32 vCPUs (AMD EPYC).", "r²SCAN band edges, in the primitive cell, 2 runs (2 atoms): 8 to 29 s each on 32 vCPUs (AMD EPYC).", "HSE06 relaxation, in the main cell, 3 runs: 29 to 60 s each on one H100.", "r²SCAN relaxation, in the large cell, 3 runs: 12 to 44 s each on one H100."]}